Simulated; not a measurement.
{"step": "Al(CH3)2* + MoCl5* → Al(CH3)2Cl* + MoCl4*", "face": "Mo(111)", "about": "Part of a network of reactions for the thermal atomic layer deposition of Mo on itself. The slab was cut from the crystal at rev-vdW-DF2's lattice (a = 3.149 Å), and is 9.7 Å thick, with its lowest 50% of atoms held. In rev-vdW-DF2 its surface energy is 8% above that of the lowest face that was tried, (110). In rev-vdW-DF2's tests of this slab with Cl, CO and an adatom, a finer k-mesh than the energies' moved an energy of adsorption by up to 0.03 eV (1.5%), a wider cell (where the site was the same) by 0.010 eV (0.6%), and more held layers by 0.06 eV (3.7%), where the percentages are of those energies' mean size.", "method": "Plane-wave PAW DFT in our DFT code. rev-vdW-DF2 made the structures and vibrations, from starts that learned potentials proposed, and r²SCAN+rVV10, optB88-vdW and RPBE are single points on those structures. optB88-vdW is close kin to rev-vdW-DF2, so their agreement shows little, and RPBE has no dispersion, so it binds large fragments too weakly. A star marks what is adsorbed. Each fragment is alone in its cell on a clean face, where a film that grows is crowded and rough. Energies are electronic, with no zero-point energy unless they say so. The slab is Mo84, with its lowest 42 atoms held, in a cell of 1.20 nm² by 27.5 Å, with a dipole correction. Its k-mesh is 2×2 shifted for structures and 3×3 shifted for energies, which are extrapolated from a Gaussian smearing of 0.2 eV. Each energy had a search for lower electronic states. rev-vdW-DF2's also tested for a magnet, and the other methods have spin only where it found one. Wavenumbers are with the slab held still, so by the reduced mass the stretch of a bond to one of its atoms is too low, by up to about half where that atom is much the lighter. Reactants and products are each at their lowest found, and apart, from runs that aren't among those timed here. For a metal complex that any cycle doses, a whole silane, H2, O2, O3 and N2O, that is only among the forms in which it lands from the gas. Atoms count as bonded within 1.22 times the sum of their covalent radii plus 0.1 Å, and hollows of different stacking aren't told apart.", "search": "The learned potential PET-MAD began 18 scans and 40 guesses with the bonds half made, and refined the lowest, which it also tried at 24 other places. Another learned potential climbed from 32 copies of the lowest tops. DFT tried 1 of the lowest paths, and a lower one may exist. Moves between sites and conformers are taken to be faster than the step. One calculator jumped between all these structures, which is the likely cause of any warning on its trajectory's energy.", "known_errors": ["Against 15 barriers of small molecules on Ru, Rh, Ir and NiAl, derived from measurements (three are those of functionals that match molecular beams, one of them RPBE), the mean absolute error was 0.41 eV (46% of the mean size) in rev-vdW-DF2, 0.50 (55%) in r²SCAN+rVV10, 0.35 (39%) in optB88-vdW and 0.16 (18%) in RPBE. On average rev-vdW-DF2 put the 7 from the gas 0.56 eV (77%) too low, the 5 splittings on the surface 0.29 eV (31%) too low and the 3 recombinations 0.28 eV (22%) too high. In rev-vdW-DF2, 29 differences between them of over 0.2 eV (0.87 on average) were 58% off, and 86% had the right sign. So rev-vdW-DF2 missed our pass mark (0.2 eV and 25%, with differences under 50% off and 85% right in sign). RPBE met it. Trends between faces are barely tested. No measured case had a halogen, a precursor or a large ligand, or was on Mo or a silicide.", "In all 26 whole reactions that were checked against tabulated enthalpies (of metal halides, carbonyls and RuO₄), all four methods put the way from the gaseous precursor to the film too far uphill, by a mean 1.6 to 1.9 eV a molecule (47% to 57% of the mean size). Their spread doesn't show this error, and how it's shared among the steps is unknown.", "A random 162 steps were searched again on PET-MAD alone, about three times as hard and from another seed. In rev-vdW-DF2 its top was over 0.1 eV lower (about 14% of a typical barrier) in 24, and that much higher in 11. Only 10 of the lower ones were converged saddles that lead to the products, and those were at most 0.5 eV lower.", "As a test of the program alone, VASP made r²SCAN+rVV10 single points on the same structures for 1099 steps of smaller fragments without spin. Its barriers differed from our DFT code's by a mean 0.004 eV (0.6% of their mean size), and by at most 0.03."], "outcome": "In DFT a rough band between a minimum of the reactants and one of the products showed no saddle above both, so the top is the highest minimum on it.", "top_above_the_reactants_eV": {"rev-vdW-DF2": -0.16, "r²SCAN+rVV10": -0.16, "optB88-vdW": -0.14, "RPBE": 0.13, "range": "0.29 eV, 197% of their mean size (0.02 eV without RPBE)"}, "reaction_energy_eV": {"rev-vdW-DF2": -0.56, "r²SCAN+rVV10": -0.58, "optB88-vdW": -0.7, "RPBE": -0.67, "range": "0.14 eV, 22% of their mean size (0.14 eV without RPBE)", "signs": "agree"}, "rates": {"about": "By transition-state theory, at kT/h over the highest in free energy of the top and the two sides, with no tunnelling, diffusion or count of equivalent paths. Where two fragments meet, a constant is per site, and is to be multiplied by both coverages. The adsorbate's atoms vibrate harmonically on a rigid slab, with imaginary modes and those under 50 cm⁻¹ raised to that, which understates the entropy of what is loosely bound.", "°C": [200, 300, 400], "forward": {"rev-vdW-DF2_zero_point_change_to_the_top_eV": 0.01, "rev-vdW-DF2_prefactor_over_the_top_at_300_°C_per_s": "3.9e+12", "log10_rate_constant_per_s": {"rev-vdW-DF2": [13.0, 13.1, 13.1], "r²SCAN+rVV10": [13.0, 13.1, 13.1], "optB88-vdW": [13.0, 13.1, 13.1], "RPBE": [11.0, 11.3, 11.6], "range": [2.0, 1.8, 1.5], "range_without_RPBE": [0.0, 0.0, 0.0]}}, "backward": {"rev-vdW-DF2_zero_point_change_to_the_top_eV": 0.02, "rev-vdW-DF2_prefactor_over_the_top_at_300_°C_per_s": "1.2e+12", "log10_rate_constant_per_s": {"rev-vdW-DF2": [6.4, 7.5, 8.3], "r²SCAN+rVV10": [6.2, 7.4, 8.2], "optB88-vdW": [5.0, 6.4, 7.4], "RPBE": [3.3, 4.8, 6.0], "range": [3.1, 2.7, 2.3], "range_without_RPBE": [1.4, 1.1, 0.9]}}}, "in_rev-vdW-DF2": {"apart": {"Al(CH3)2*": "Al to 7 Mo; C to 1 Mo (×2)", "MoCl5*": "Mo to 6 Mo; Cl to 2 Mo (×2); Cl to 1 Mo (×2)", "Al(CH3)2Cl*": "Al to 7 Mo; C to 1 Mo (×2); Cl to 1 Mo", "MoCl4*": "Mo to 4 Mo; Cl to 1 Mo (×3); Cl to 3 Mo"}, "along_the_path": {"before": {"eV_against_the_top_on_the_structures_mesh": 0.0, "parting_Mo10–Cl15_Å": 2.42, "forming_Al1–Cl15_Å": 5.14, "bonded": "Al to 7 Mo; C to 1 Mo (×2); Mo to 6 Mo; Cl to 2 Mo (×3); Cl to 1 Mo"}, "top": {"eV_against_the_top_on_the_structures_mesh": 0.0, "parting_Mo10–Cl15_Å": 2.42, "forming_Al1–Cl15_Å": 5.14, "bonded": "Al to 7 Mo; C to 1 Mo (×2); Mo to 6 Mo; Cl to 2 Mo (×3); Cl to 1 Mo"}, "after": {"eV_against_the_top_on_the_structures_mesh": -2.24, "parting_Mo10–Cl15_Å": 3.7, "forming_Al1–Cl15_Å": 2.3, "bonded": "Al to 7 Mo; C to 1 Mo (×2); Mo to 7 Mo; Cl to 3 Mo (×2); Cl to 1 Mo (×2); Cl to 2 Mo"}}, "at_the_top": {"bonds_to_the_slab_Å": {"Al1–Mo(s)": [2.67, 2.68, 2.75, 2.8, 3.04, 3.08, 3.13], "C2–Mo(s)": [2.33], "C6–Mo(s)": [2.27], "Mo10–Mo(s)": [2.77, 2.98, 3.06, 3.14, 3.16, 3.24], "Cl11–Mo(s)": [2.55, 2.56], "Cl12–Mo(s)": [2.35], "Cl13–Mo(s)": [2.43, 2.5], "Cl14–Mo(s)": [2.46, 2.53]}, "own_bonds_Å": {"Al1–C2": 2.17, "Al1–C6": 2.19, "Mo10–Cl11": 2.58, "Mo10–Cl12": 2.53, "Mo10–Cl13": 2.63, "Mo10–Cl14": 2.53, "Mo10–Cl15": 2.42}, "bader_charge_e": -1.72, "bader_charges_e": {"Al1": 1.38, "C2": -0.7, "C6": -0.7, "Mo10": 0.95, "Cl11": -0.58, "Cl12": -0.52, "Cl13": -0.57, "Cl14": -0.58, "Cl15": -0.56}, "work_function_eV": {"clean": 4.27, "with_it": 4.81}, "d_band_centre_of_the_bonded_atoms_when_clean_eV": -0.17, "largest_move_of_a_slab_atom_Å": 0.18, "wavenumbers_cm-1": "36 57 84 113 116 121 137 141 149 152 161 169 182 186 199 208 208 214 230 237 242 252 276 282 292 300 318 408 422 492 535 594 640 1167 1190 1348 1365 1368 1385 2810 2818 2912 2918 2958 2983", "structure_Å": "Al1 0.00 0.00 1.07; C2 -1.12 -1.38 2.32; H3 -1.10 -0.60 3.10; H4 -0.49 -2.22 2.66; H5 -2.19 -1.70 2.37; C6 1.81 -0.26 2.27; H7 2.12 -1.28 2.58; H8 2.70 0.42 2.27; H9 1.20 0.15 3.10; Mo10 -3.53 3.31 1.47; Cl11 -6.02 2.75 1.81; Cl12 -4.14 5.57 2.44; Cl13 -3.46 0.70 1.75; Cl14 -1.21 4.30 1.72; Cl15 -3.23 2.88 3.84; Mo(s) -0.09 0.05 -1.59; Mo(s) 1.58 1.98 -0.68; Mo(s) -2.60 0.50 -0.59; Mo(s) 0.74 -2.32 -0.76; Mo(s) -0.92 2.47 0.11; Mo(s) 2.46 -0.44 0.10; Mo(s) -1.71 -1.94 0.13; Mo(s) -3.49 3.01 -1.49; Mo(s) -1.86 4.97 -0.63; Mo(s) -5.98 3.52 -0.63; Mo(s) -5.20 1.05 0.09; Mo(s) -4.38 5.56 0.10"}}, "notes": ["Past the top further bonds part, to give Al(CH3)2Cl* + MoCl2* + 2 Cl*, so the path doesn't end at the equation's products, and any backward rate follows only from detailed balance.", "In rev-vdW-DF2, r²SCAN+rVV10, optB88-vdW the top lies below the reactants or the products, so the barrier is only the rise to the higher of those."], "notes_on_the_results": {"doubts": ["The minimum just before the top, with the reactants side by side, lies 0.13 eV below them apart, so the barrier from there is that much higher."]}, "run_times": ["a search for a fragment's poses with the learned potential PET-MAD (93 atoms): 916 s on 16 vCPUs (Intel Xeon).", "a search for a step's saddles with the learned potential PET-MAD (99 atoms): 1,710 s on 16 vCPUs (AMD EPYC).", "rev-vdW-DF2 search for a saddle and its ends in our DFT code, with the learned potential PET-MAD choosing the steps (99 atoms): 3,165 s on 16 vCPUs (AMD EPYC).", "rev-vdW-DF2 relaxation of a slab in our DFT code (84 atoms): 71 s on 16 vCPUs (Intel Xeon).", "rev-vdW-DF2 single point on a slab in our DFT code, with a search for lower electronic states, 3 runs (84 to 99 atoms): 73 to 690 s each on 16 vCPUs (AMD EPYC, Intel Xeon).", "r²SCAN+rVV10 single point on a slab in our DFT code, with a search for lower electronic states, 2 runs (84 to 99 atoms): 220 to 266 s each on 16 vCPUs (AMD EPYC).", "optB88-vdW single point on a slab in our DFT code, with a search for lower electronic states, 2 runs (84 to 99 atoms): 70 to 204 s each on 16 vCPUs (AMD EPYC, Intel Xeon).", "RPBE single point on a slab in our DFT code, with a search for lower electronic states, 2 runs (84 to 99 atoms): 78 to 80 s each on 16 vCPUs (AMD EPYC).", "searches for saddles and their ends with a learned potential, and not DFT (99 atoms): 53 s on one shared H100.", "rev-vdW-DF2 force constants of an adsorbate by finite differences in our DFT code, 3 runs (99 atoms): 660 to 789 s each on 16 vCPUs (AMD EPYC)."]}